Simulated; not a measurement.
{"formula": "Tb", "space_group": "R-3m", "property": "plasma frequency and Fermi velocity", "method": {"name": "r²SCAN", "program": "Our DFT code and BoltzTraP2 26.3.1", "known_error": "In our tests on 28 metals, its plasma frequencies missed the measured ones by 13% in the median and were mostly too high, most of all in the magnets Fe and FeSn, at 1.7 and 2.6 times the measured."}, "notes": ["BoltzTraP2 interpolated the bands from 256 irreducible k-points. The sums over the Fermi surface are at 300 K, without spin–orbit coupling. The plasma frequency is Drude's, unscreened. All electrons are taken to have one mean free path λ, which isn't calculated. Correlations that make electrons heavier are left out.", "These are the figures of the magnetic order that is given, and can change much with that order.", "The remaining notes are on the crystal's structure and ground state.", "Tb is calculated as trivalent, with its 4f electrons held in the core, so their moment and levels are left out. Its PAW file is pslibrary's, regenerated with an added f projector that was set by agreement with VASP.", "r²SCAN can give a metal moments that are too large, or that the real one lacks, and can choose the wrong order."], "structure": {"cell": {"a": 3.61, "c": 25.948}, "sites": [["Tb", "3a", 0, 0, 0], ["Tb", "6c", 0, 0, 0.2224]], "relaxed_in": "r²SCAN", "starting_structure": "a calculated one from the Materials Project"}, "values": {"plasma_frequency_eV": 3.07, "rms_fermi_velocity_1e5_m_per_s": 3.72, "resistivity_times_mean_free_path_1e-16_ohm_m2": 20.6, "lowest_plasma_frequency_eV": 2.09, "highest_plasma_frequency_eV": 3.45, "resistivity_times_mean_free_path_along_best_axis_1e-16_ohm_m2": 17.0, "resistivity_times_mean_free_path_along_worst_axis_1e-16_ohm_m2": 36.1}, "ground_state": {"method": "r²SCAN", "program": "our DFT code", "energy_above_hull_meV_per_atom": 0, "magnetic_order_without_4f_moments": "antiferromagnetic"}, "notes_on_the_results": {"notes": ["The plasma frequency is 3.45 eV in the ab plane and 2.09 along c, with a root mean square of 3.07. On their own k-mesh, these sums have 0.85 states per eV and atom at the Fermi level.", "The resistivity times λ is 17.0 × 10⁻¹⁶ Ω m² in the ab plane and 36.1 along c, with a harmonic mean of 20.6."]}, "run_times": {"this_property": ["Our DFT code, r²SCAN single point with band energies, 3 runs (3 atoms, 2,700 k-points, spin-polarised): from 28 s (bands at 320 k-points) to 50 s (bands at 256 k-points) on 16 vCPUs (AMD EPYC), summing to 2.0 min.", "BoltzTraP2, band interpolation and Boltzmann transport, 2 runs (3 atoms, 6 bands): 4 s (88 irreducible k-points) and 6 s (256 irreducible k-points) on 4 vCPUs (AMD EPYC).", "Together these used 33 vCPU-minutes."]}}